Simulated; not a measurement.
{"formula": "CaCo2Zn", "space_group": "R3m", "property": "relaxed structure and formation energy", "method": {"name": "r²SCAN", "program": "dft", "known_error": "On magnetic metals in our tests, it missed measured formation enthalpies by 0.08 eV per atom and volumes by 2% on average. Its competing phases and elements may have used any of our builds. Put on one zero, their energies agreed within 0.13 meV per atom in nine of ten, but about one magnetic run in fifty ended in another state."}, "notes": ["A learned potential took the relaxation's first steps, and DFT finished it. No distortion of lower symmetry was looked for, except any that an order of spins or orbitals brings, so the crystal may be unstable against one.", "The hull is built from a list of measured and predicted phases of these elements, in the same method. Most of those were relaxed by a learned potential and then loosely by DFT, which in a few left the potential's cell as it was.", "In our tests the cohesive energies of 22 transition metals missed by 0.4 eV per atom on average, and a compound carries its elements' errors in proportion.", "The states at the Fermi level are averaged over about 0.1 eV.", "A label such as Co1 counts that element's sites, in the structure's order.", "Our list of phases has no other structure of this formula, so none was compared.", "r²SCAN puts the magnetic metals Cr, Fe and Co too low in energy beside many of their compounds, so one that has been made can seem unstable, most of all where that element is among its competing phases. In our tests, the formation energies of CoSb, Co₂P, Zr₂Co, HfCo₂, FeGe, FeSi and Cr₃Si lay about 0.1 to 0.2 eV per atom above measured ones, but those of Pt's alloys with Cr or Fe (CrPt₃, FePt, FePt₃ and Fe₃Pt) lay about as far below.", "r²SCAN can give a metal moments that are too large, or that the real one lacks, and can choose the wrong order."], "structure": {"cell": {"a": 4.02, "c": 15.408}, "sites": [["Ca", "3a", 0, 0, 0], ["Co", "3a", 0, 0, 0.1928], ["Co", "3a", 0, 0, 0.5199], ["Zn", "3a", 0, 0, 0.805]], "relaxed_in": "r²SCAN", "before_relaxation": {"source": "a calculated one from the Alexandria database", "space_group": "R3m", "cell": {"a": 4.063, "c": 15.298}, "sites": [["Ca", "3a", 0, 0, 0], ["Co", "3a", 0, 0, 0.1941], ["Co", "3a", 0, 0, 0.5212], ["Zn", "3a", 0, 0, 0.8053]]}}, "values": {"formation_energy_eV_per_atom": -0.016, "energy_above_hull_meV_per_atom": 110, "cohesive_energy_eV_per_atom": 3.27, "band_gap_eV": 0.0, "states_at_fermi_level_per_eV_per_atom": 0.47, "unenhanced_sommerfeld_coefficient_mJ_per_K2_per_mol_of_atoms": 1.11, "density_g_per_cm3": 5.16, "volume_Å3_per_atom": 17.97, "magnetic_order": "ferromagnetic", "kind_of_order_is_decided_in_this_method": true, "net_moment_μB_per_formula_unit": 2.62, "dimensions_of_bonding": 3, "is_polar": true, "nearest_neighbours_Å": {"Co–Co": 2.32, "Co–Zn": 2.44, "Ca–Co": 2.97}, "neighbours": {"Ca": "7 Co (1 at 2.97, 3 at 3.17 and 3 at 3.24 Å) and 4 Zn (1 at 3.00 and 3 at 3.15 Å)", "Co1": "3 Co at 2.32 Å, 3 Zn at 2.47 Å and 4 Ca (1 at 2.97 and 3 at 3.17 Å)", "Co2": "3 Co at 2.32 Å, 3 Zn at 2.44 Å and 3 Ca at 3.24 Å", "Zn": "6 Co (3 at 2.44 and 3 at 2.47 Å) and 4 Ca (1 at 3.00 and 3 at 3.15 Å)"}, "lowest_mixture_of_other_formulas": [{"formula": "CaZn", "space_group": "Pnma", "share_of_atoms": 0.5, "formation_energy_eV_per_atom": -0.252, "structure_is_by_analogy": true}, {"formula": "Co", "share_of_atoms": 0.5}], "energy_above_that_mixture_meV_per_atom": 110}, "notes_on_the_results": {"notes": ["The formation energy is relative to fcc Ca, ferromagnetic fcc Co (lower in r²SCAN than its usual form) and hcp Zn."]}, "run_times": {"relaxation_and_ground_state": ["The learned potential PET-OMat, first guess at the structure, which DFT may not use (4 atoms): 9 s on 4 vCPUs (AMD EPYC).", "r²SCAN single point, 10 runs: from 8 s (4 atoms, 500 k-points, light settings) to 51 s (8 atoms, 250 k-points, spin-polarised, light settings) on 4 vCPUs (Intel Xeon), summing to 3.8 min.", "r²SCAN single point, 6 runs (spin-polarised): from 8 s (8 atoms, 392 k-points, light settings) to 96 s (16 atoms, 256 k-points, light settings) on 16 vCPUs, summing to 3.1 min.", "r²SCAN relaxation, 5 runs (spin-polarised): from 9 s (8 atoms, 338 k-points, 5 steps) to 32 s (4 atoms, 4,000 k-points, 4 steps) on 16 vCPUs (AMD EPYC), summing to 77 s.", "r²SCAN single point (4 atoms, 500 k-points, spin-polarised, light settings): 42 s on 4 vCPUs (Intel Xeon).", "r²SCAN single point with band energies (4 atoms, 4,000 k-points, bands at 366 k-points, spin-polarised): 36 s on 16 vCPUs (Intel Xeon).", "Together these used 99 vCPU-minutes."]}}